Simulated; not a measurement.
{"formula": "SrHfSi2O7", "space_group": "P2_1/c", "property": "refractive index and optical absorption", "method": {"name": "r²SCAN by independent particles, moved to HSE06's gap, without excitons, local fields, phonons or spin–orbit coupling", "program": "dft", "known_error": "In our tests on 54 crystals with direct gaps over 1.2 eV, it missed the refractive index measured below the gap by 3% on average, while Abbe numbers were about a quarter too high, and absorption near the edge was often only half the measured."}, "notes": ["The onsets share the error of HSE06's gap. In our tests on 19 crystals other than halides to which it gave over 6 eV, HSE06 missed the measured gap, mostly an edge of absorption, by 0.65 eV on average, and was usually too narrow.", "The remaining notes are on the crystal's structure and ground state.", "The gap in r²SCAN is typically 20 to 30% too narrow, by our tests."], "values": {"refractive_index_at_long_wavelengths": 1.71, "electronic_permittivity": 2.92, "refractive_index_at_589_nm": 1.72, "birefringence_at_long_wavelengths": 0.008, "birefringence_at_589_nm": 0.008, "abbe_number": 61, "onset_of_direct_absorption_at_1_per_μm_eV": 7.29, "onset_above_band_gap_eV": 0.44, "onset_of_direct_absorption_at_10_per_μm_eV": 7.61, "direct_absorption_at_589_nm_per_μm": 0, "efficiency_of_an_ideal_solar_cell_0.5_μm_thick_by_direct_absorption_percent": 0.0}, "structure": {"cell": {"a": 7.765, "b": 8.045, "c": 10.056, "beta": 111.84}, "sites": [["Sr", "4e", 0.2166, 0.0198, 0.2042], ["Hf", "4e", 0.2429, 0.011, 0.7546], ["Si", "4e", 0.1762, 0.712, 0.9598], ["Si", "4e", 0.4349, 0.2476, 0.5426], ["O", "4e", 0.0252, 0.5908, 0.8487], ["O", "4e", 0.134, 0.595, 0.4059], ["O", "4e", 0.1954, 0.7038, 0.1252], ["O", "4e", 0.3093, 0.2283, 0.8755], ["O", "4e", 0.3254, 0.1363, 0.6177], ["O", "4e", 0.3693, 0.6525, 0.939], ["O", "4e", 0.4912, 0.0788, 0.1309]], "relaxed_in": "r²SCAN", "starting_structure": "a calculated one from the Open Quantum Materials Database"}, "ground_state": {"method": "r²SCAN", "program": "dft", "energy_above_hull_meV_per_atom": 0, "magnetic_order": "none"}, "notes_on_the_results": {"notes": ["Every transition is moved up by 1.08 eV, which makes the least direct gap 6.85 eV, as in HSE06. That is also its band gap.", "The transition across r²SCAN's least direct gap, at Γ, is forbidden or nearly so: its Kane energy 2|p|²/m is under 0.01 eV. The first transition at that point whose mean Kane energy is 1 eV or more lies 0.95 eV higher.", "Direct absorption that is under 1 per μm, but can still matter in a thick piece, begins at the least direct gap of 6.85 eV.", "Some polarisation reaches 1 per μm at 7.25 eV, and at 7.47 eV all of them do, a spread of 0.21 eV. The first polarisation lies along b and the last perpendicular to the bc plane, 90° apart.", "Up to 14 eV, the mean ε₂, smoothed by 0.1 eV, has peaks of 3.2 at 8.2 eV and 3.0 at 11.8 eV."]}, "run_times": {"this_property": ["HSE06 single point with band energies (44 atoms, 12 k-points, bands at 7 k-points): 46 s on 16 vCPUs (AMD EPYC).", "r²SCAN single point with independent-particle optics (44 atoms, 30 k-points, 347 bands, k·p interpolation between the k-points): 88 s on 16 vCPUs (AMD EPYC).", "r²SCAN single point with independent-particle optics (44 atoms, 30 k-points, 1 k-point for the optics, 128 empty bands): 27 s on 16 vCPUs (AMD EPYC).", "Together these used 43 vCPU-minutes."]}}